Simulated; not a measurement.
{"formula": "NbMnRu2", "space_group": "P4/mmm", "property": "orbital make-up of the electronic states", "method": {"name": "r²SCAN, with Löwdin's projections of the states", "program": "our DFT code", "known_error": "In our tests on 61 crystals, our DFT code and VASP agreed within 0.05 eV on a centre and 1 point on a share nine times in ten, but another choice of orbitals often changes a share by 10 to 60% of itself, and typically moves a centre by 0.1 eV, or by 0.3 for an early metal's d and 0.7 for a metal's p."}, "notes": ["Our DFT code projects the states on free atoms' orbitals, made orthogonal by Löwdin's method, and our own script averages over energy, so counts and shares are approximate.", "A shell's centre is the mean energy of the middle 80% of its filled states, over all its element's atoms, and its marks are the means around their 10% and 90% points. Its count includes its share of the bonds, so a formally empty shell has one too.", "Energies are from the Fermi level, and states are counted down to −12 eV, or −17 for Nb 4d. A shell may have gaps between its marks, so its centre is a mean and needn't be a level. Weight in a distant band can pull a mark far out, and the centre too.", "Densities of states are of both spins, and are converged to about 5%, except beside narrow peaks and in dips. Those at the Fermi level are averaged over about 0.1 eV, so beside a steep edge they take in its tail.", "The rest of the states lies in shells that aren't named, such as most elements' outer s, or in no orbital, as between the atoms. Most metals' empty p shells aren't projected on, so their neighbours' counts and shares take in part of that weight.", "The remaining notes are on the crystal's structure and ground state.", "A non-collinear magnetic order, of which none was calculated, may be lower.", "r²SCAN can give a metal moments that are too large, or that the real one lacks, and can choose the wrong order."], "structure": {"cell": {"a": 3.138, "c": 6.041}, "sites": [["Nb", "1a", 0, 0, 0], ["Mn", "1b", 0, 0, 0.5], ["Ru", "2h", 0.5, 0.5, 0.2514]], "relaxed_in": "r²SCAN", "starting_structure": "a calculated one from the Open Quantum Materials Database"}, "values": {"filled_shells": {"Nb 4d": {"electrons_per_atom": 4.0, "centre_eV": -3.24, "lower_mark_eV": -4.9, "upper_mark_eV": -1.0}, "Mn 3d": {"electrons_per_atom": 5.5, "centre_eV": -2.86, "lower_mark_eV": -4.6, "upper_mark_eV": -0.9}, "Ru 4d": {"electrons_per_atom": 7.4, "centre_eV": -2.7, "lower_mark_eV": -4.6, "upper_mark_eV": -0.8}}, "states_at_the_fermi_level_per_eV_per_atom": 0.36, "mean_states_per_eV_per_atom_in_ranges_from_the_fermi_level": {"−1.5 to 0 eV": 0.96, "−0.3 to 0 eV": 0.56, "0 to 0.3 eV": 0.4, "0 to 1.5 eV": 0.74}, "shares_at_the_fermi_level_percent": {"Ru 4d": 47, "Nb 4d": 18, "Mn 3d": 13, "the rest": 22}, "states_at_the_fermi_level_per_eV_per_atom_of_its_element": {"Nb 4d": 0.26, "Mn 3d": 0.19, "Ru 4d": 0.34}}, "ground_state": {"method": "r²SCAN", "program": "our DFT code", "energy_above_hull_meV_per_atom": 20, "magnetic_order": "antiferromagnetic"}, "notes_on_the_results": {"notes": ["Within 1.5 eV of the Fermi level the density of states, per eV and atom and averaged over about 0.1 eV, is highest (1.72) at the lower end of that range. Within 1.5 eV of the Fermi level it is lowest (0.32) at +0.50 eV.", "The remaining notes are on the crystal's structure and ground state.", "The crystal lies 20 meV per atom above another structure of this formula, one from the Materials Project in space group Fm-3m."]}, "run_times": {"this_property": ["Our DFT code, r²SCAN single point with density of states (16 atoms, 200 k-points, 1,215-point k-mesh for the density of states, spin-polarised): 63 s on 16 vCPUs (AMD EPYC)."]}}